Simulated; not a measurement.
{"formula": "CaSnRuO6", "space_group": "P-31c", "property": "plasma frequency and Fermi velocity", "method": {"name": "r²SCAN", "program": "The DFT code and BoltzTraP2 26.3.1", "known_error": "In our tests on 28 metals, its plasma frequencies missed the measured ones by 13% in the median and were mostly too high, most of all in the magnets Fe and FeSn, at 1.7 and 2.6 times the measured."}, "notes": ["BoltzTraP2 interpolated the bands from 315 irreducible k-points. The sums over the Fermi surface are at 300 K, without spin–orbit coupling. The plasma frequency is Drude's, unscreened. All electrons are taken to have one mean free path λ, which isn't calculated. Correlations that make electrons heavier are left out.", "These are the figures of the magnetic order that is given, and can change much with that order.", "The remaining notes are on the crystal's structure and ground state.", "Without a U, r²SCAN can turn an insulating oxide or halide with moments into a metal.", "The magnetic orders were compared without spin–orbit coupling, which is strong on Ru, and can change which is lowest.", "r²SCAN can give a metal moments that are too large, or that the real one lacks, and can choose the wrong order."], "caution": "The crystal's structure or ground state is in some doubt; see the notes after the results.", "structure": {"cell": {"a": 5.274, "c": 9.799}, "sites": [["Ca", "2b", 0, 0, 0], ["Sn", "2c", "1/3", "2/3", 0.25], ["Ru", "2d", "2/3", "1/3", 0.25], ["O", "12i", 0.0206, 0.3776, 0.6405]], "relaxed_in": "r²SCAN", "starting_structure": "a calculated one from the Alexandria database"}, "values": {"plasma_frequency_eV": 1.27, "rms_fermi_velocity_1e5_m_per_s": 1.34, "resistivity_times_mean_free_path_1e-16_ohm_m2": 43.4, "lowest_plasma_frequency_eV": 1.14, "highest_plasma_frequency_eV": 1.33, "resistivity_times_mean_free_path_along_best_axis_1e-16_ohm_m2": 41.5, "resistivity_times_mean_free_path_along_worst_axis_1e-16_ohm_m2": 47.6, "spin_polarisation_of_current_percent": 100}, "ground_state": {"method": "r²SCAN", "program": "dft", "energy_above_hull_meV_per_atom": 107, "magnetic_order": "ferromagnetic"}, "notes_on_the_results": {"notes": ["The plasma frequency is 1.33 eV in the ab plane and 1.14 along c, with a root mean square of 1.27.", "The resistivity times λ is 41.5 × 10⁻¹⁶ Ω m² in the ab plane and 47.6 along c, with a harmonic mean of 43.4.", "The mean plasma frequency is 1.27 eV for the majority spin and 0.00 eV for the minority spin, which add in squares. In these sums the two spins have 0.45 and 0.00 states per eV and atom. With one relaxation time, the current's spin polarisation is 100%, in favour of the majority spin.", "The remaining notes are on the crystal's structure and ground state.", "The Ru ions lie on a symmetry axis and, by a rough count from the net moment, may have their d level partly filled. Uniform strains that split it led to no clearly lower state, but no run started from a Jahn–Teller distortion that alternates from ion to ion. So r²SCAN could have missed a gap that needs such a distortion, or an order of the orbitals or charges."]}, "run_times": {"this_property": ["r²SCAN single point with band energies, 5 runs (18 atoms, 600 k-points, spin-polarised): from 23 s (bands at 50 k-points) to 68 s (bands at 320 k-points) on 16 vCPUs (AMD EPYC), summing to 3.6 min.", "BoltzTraP2, band interpolation and Boltzmann transport, 3 runs (18 atoms, 7 bands): from 4 s (50 irreducible k-points) to 6 s (315 irreducible k-points) on 4 vCPUs (AMD EPYC), summing to 14 s.", "Together these used 59 vCPU-minutes."]}}